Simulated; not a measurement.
{"material": "amorphous SiO₂/largely crystalline HfO₂ with an oxide layer of 75% Nb and 25% Sr", "family": "dipole layers between amorphous silica and largely crystalline hafnia", "design": {"dopant": "Sr", "codopant": "Nb", "share": 75}, "added_cations_1e14_per_cm2": {"Nb": 5.44, "Sr": 1.81}, "method": "Learned potentials made this structure. NEP89 quenched the two films, and PET-MAD relaxed them, and then, with every mass set to 25 u, melted the middle of the stack at 5000 K, held it at 3200 K for 4.5 ps, cooled it to 1400 K in 9 ps and then to 100 K, and relaxed it. r²SCAN at 500 eV (PAW, Γ point, dipole correction) then relaxed it for up to 12 steps, towards 0.12 eV/Å. Atoms tagged 0 stayed where the potentials put them, and those tagged 2 moved as one body. The undoped stacks' and crystalline oxides' values were calculated beforehand in the DFT code, with the same PAW files. A threshold shift is the vacuum step of a blank, which is the same stack with a layer of HfO₂, less this stack's.", "check_against_measurements": "This method missed its check: for six elements, differences between mean shifts were 0.32 V off, where 0.25 was allowed and predicting no change gives 0.44. That supports a large change's direction, and not its size. The other quantities are unchecked. No measured shift was compared for Nb. Measured with Sr alone, in other stacks: the most negative of five caps of unknown dose (Kirsch et al., Applied Physics Letters, 2008), whose shifts were 0.25 to 0.6 V in size (Sivasubramani et al., VLSI Symposium 2007).", "limits": "There is no silicon channel, gate metal or fixed charge, and the layer was put at the interface by hand. The potentials have no explicit long-range electrostatics. PET-MAD's energies favour large dipoles more than r²SCAN's do, so it probably exaggerates differences between layers. The slab's free faces can set its gap. The melt's height is fixed by an assumed volume for each oxide, which the added thickness mostly repeats.", "note": "This is one small glass. Its step scatters from glass to glass by 0.6 to 1.2 V, depending on the layer, so only the mean of many is a prediction. A state's shares are as the DFT code divides it among the atoms, and another division would give other shares.", "zero_of_the_shifts": "The blank only adds HfO₂ to HfO₂, which should shift nothing, yet its vacuum step lies 0.26 ± 0.05 V from that of the stack with no layer, for an unknown cause. So the zero of these shifts is unsure by about that much, and those from the blank were mostly more negative than the measured ones.", "threshold_shift_of_all_cells_V": {"mean": -0.516, "standard_error": 0.071, "cells": 128, "mean_from_the_stack_with_no_layer": -0.252}, "r2SCAN": {"vacuum_step_hafnia_less_silica_eV": 0.147, "slab_gap_eV": 2.363, "highest_filled_state_shares": {"O": 0.94, "Si": 0.0, "Hf": 0.05, "Sr": 0.0, "Nb": 0.0}, "lowest_empty_state_shares": {"O": 0.31, "Si": 0.02, "Hf": 0.0, "Sr": 0.0, "Nb": 0.66}, "threshold_shift_V": -1.64, "largest_force_left_eV_per_angstrom": 0.271, "dopants": {"Nb": {"effective_coordination_number": 4.34, "oxygen_bond_angstrom": 1.908, "share_of_its_oxygens_on_Si": 0.42, "share_of_its_oxygens_on_Hf": 0.29}, "Sr": {"effective_coordination_number": 5.63, "oxygen_bond_angstrom": 2.574, "share_of_its_oxygens_on_Si": 0.18, "share_of_its_oxygens_on_Hf": 0.36}}, "Si_O_Si_bridges": 42, "oxygens_on_one_Si": 12, "O_O_bonds": 0}, "HSE06_on_that_structure": {"vacuum_step_hafnia_less_silica_eV": 0.168, "slab_gap_eV": 3.367}, "structure_from_the_learned_potentials": {"cell_angstrom": [10.5, 10.5, 30.0], "elements": "O Si Si O O Si Si O O Si O O Si O O O O O Si O O O O O O O O O Si O O Si O O O Si Si O O O Si O O O Si O O Si O O Si Si Si O Si O O O O Si O O Si Si Si O Si Si O O O O Hf Hf O Hf Hf O O O Hf Hf O O O O O O O O O O Hf O O O Hf Hf Hf O O O O O O Hf O Hf O O O O O O O O O Hf Hf Hf O O O Hf O O O Hf O O Hf Hf Hf O O Hf O O Hf O O Hf O Hf O Sr O O O O Nb O O O Nb O O O Sr O O Nb O O O Nb O Nb Nb", "tags": "1000101111101001001100001010101011101111000010000101110001101010001001101211121122121222121222211212211122211212112222212111111212112122221111221111111111111111111111111", "positions_angstrom": [[10.163, 10.484, 10.336], [2.773, 7.508, 6.36], [5.548, 6.995, 7.164], [3.584, 1.217, 8.105], [4.623, 10.3, 9.986], [3.217, 6.475, 8.871], [0.1, 4.689, 10.715], [4.644, 2.502, 10.155], [2.483, 1.228, 10.511], [4.912, 9.637, 13.585], [8.535, 2.404, 9.422], [2.497, 7.604, 7.96], [7.006, 9.845, 15.914], [8.548, 8.969, 6.202], [0.393, 4.509, 6.939], [9.786, 9.918, 13.03], [6.854, 7.806, 7.676], [10.115, 5.268, 9.302], [3.858, 1.181, 9.672], [0.644, 1.533, 12.249], [9.142, 8.653, 8.773], [6.147, 5.694, 6.403], [2.276, 0.732, 5.973], [8.913, 0.657, 7.74], [1.181, 3.51, 10.592], [10.33, 0.14, 5.595], [8.052, 0.341, 15.119], [8.212, 4.478, 7.646], [9.925, 0.546, 11.849], [4.796, 1.503, 5.823], [9.281, 4.06, 11.481], [2.027, 4.667, 6.893], [1.087, 0.242, 14.669], [5.931, 8.163, 10.862], [6.835, 3.497, 10.908], [0.05, 9.358, 9.193], [5.516, 3.828, 9.941], [8.609, 1.582, 11.91], [3.554, 10.49, 13.887], [10.129, 5.786, 16.947], [6.69, 4.342, 7.103], [7.545, 0.778, 5.479], [4.416, 7.71, 6.208], [2.776, 3.269, 6.483], [5.955, 9.807, 10.772], [5.593, 3.934, 8.246], [2.401, 5.958, 5.925], [9.656, 5.201, 7.754], [9.346, 6.672, 7.144], [5.702, 9.758, 14.975], [8.824, 0.057, 6.207], [1.84, 2.326, 11.508], [1.474, 7.312, 11.148], [0.829, 8.211, 9.999], [1.202, 10.078, 6.3], [2.55, 5.073, 8.381], [4.798, 6.534, 8.525], [0.662, 5.953, 11.518], [2.926, 6.852, 10.465], [6.364, 1.635, 6.236], [4.955, 5.153, 10.668], [6.475, 1.238, 7.818], [8.31, 2.86, 10.943], [3.366, 1.736, 6.59], [7.773, 1.135, 8.802], [0.888, 9.844, 7.891], [2.655, 0.55, 15.129], [8.456, 7.984, 7.468], [6.737, 3.186, 5.991], [2.865, 2.171, 15.228], [7.205, 0.104, 9.991], [1.851, 8.677, 5.707], [4.652, 3.312, 20.366], [4.679, 2.281, 24.095], [8.218, 1.367, 19.155], [8.251, 3.1, 20.444], [0.991, 8.508, 20.396], [2.928, 1.133, 24.519], [10.477, 8.819, 16.092], [8.088, 6.804, 18.202], [2.926, 10.199, 22.992], [6.431, 10.197, 22.99], [2.959, 2.172, 20.669], [4.678, 3.534, 22.513], [3.116, 6.848, 17.019], [6.43, 8.824, 24.46], [9.929, 8.823, 24.471], [8.189, 8.786, 22.509], [9.746, 2.688, 14.842], [2.926, 6.385, 24.52], [6.225, 9.913, 20.761], [4.678, 0.81, 22.704], [9.926, 4.943, 22.996], [8.178, 6.062, 22.7], [6.429, 1.132, 24.518], [1.274, 9.842, 18.71], [9.934, 5.896, 19.087], [4.678, 7.532, 24.092], [3.039, 6.044, 19.04], [1.17, 8.786, 22.509], [8.181, 3.536, 22.511], [10.167, 10.047, 20.752], [5.195, 7.1, 19.357], [6.383, 2.251, 20.584], [1.177, 0.813, 22.703], [2.925, 4.945, 22.998], [4.677, 6.059, 22.705], [1.284, 3.395, 20.4], [8.242, 4.397, 18.923], [6.43, 3.574, 24.466], [10.096, 2.2, 20.604], [8.18, 0.813, 22.7], [1.32, 2.01, 18.764], [9.962, 7.294, 20.434], [1.177, 3.534, 22.516], [2.924, 8.825, 24.46], [6.428, 6.384, 24.519], [8.18, 2.28, 24.094], [6.428, 4.946, 22.995], [6.496, 5.631, 19.018], [4.679, 8.784, 22.509], [4.717, 4.646, 18.735], [2.864, 7.445, 20.45], [6.25, 0.631, 19.161], [4.632, 1.864, 18.815], [9.7, 7.17, 14.3], [10.014, 4.657, 20.796], [8.18, 7.532, 24.091], [3.938, 4.611, 15.723], [9.924, 3.572, 24.47], [10.147, 0.782, 19.178], [2.953, 0.717, 19.177], [1.175, 7.533, 24.093], [3.006, 4.738, 20.79], [9.925, 6.38, 24.521], [9.928, 10.194, 22.994], [9.928, 1.129, 24.521], [1.176, 6.06, 22.705], [4.578, 8.682, 20.427], [6.426, 4.816, 20.814], [4.451, 9.841, 18.828], [1.734, 8.556, 17.037], [2.928, 3.574, 24.471], [1.177, 2.279, 24.098], [7.661, 8.381, 15.944], [7.79, 4.117, 13.828], [10.077, 1.108, 17.05], [1.455, 8.124, 12.533], [5.782, 10.274, 12.34], [6.682, 6.074, 12.694], [9.816, 0.945, 15.282], [3.934, 5.545, 13.37], [7.561, 5.501, 15.717], [1.571, 5.291, 14.837], [5.227, 6.657, 11.963], [4.577, 8.078, 13.231], [1.343, 4.756, 18.834], [1.184, 7.301, 18.588], [0.968, 3.633, 16.595], [6.742, 10.422, 17.366], [2.782, 10.331, 16.586], [0.344, 8.533, 14.104], [5.571, 3.034, 13.893], [2.863, 2.972, 12.568], [2.093, 8.02, 15.004], [8.65, 6.778, 16.283], [2.884, 9.998, 20.846], [3.906, 3.531, 14.116], [3.034, 6.225, 15.05]]}, "structure_after_r2SCAN": {"cell_angstrom": [10.5, 10.5, 30.0], "elements": "O Si Si O O Si Si O O Si O O Si O O O O O Si O O O O O O O O O Si O O Si O O O Si Si O O O Si O O O Si O O Si O O Si Si Si O Si O O O O Si O O Si Si Si O Si Si O O O O Hf Hf O Hf Hf O O O Hf Hf O O O O O O O O O O Hf O O O Hf Hf Hf O O O O O O Hf O Hf O O O O O O O O O Hf Hf Hf O O O Hf O O O Hf O O Hf Hf Hf O O Hf O O Hf O O Hf O Hf O Sr O O O O Nb O O O Nb O O O Sr O O Nb O O O Nb O Nb Nb", "tags": "1000101111101001001100001010101011101111000010000101110001101010001001101211121122121222121222211212211122211212112222212111111212112122221111221111111111111111111111111", "positions_angstrom": [[10.247, 10.538, 10.292], [2.773, 7.508, 6.36], [5.548, 6.995, 7.164], [3.584, 1.217, 8.105], [4.665, 10.415, 10.03], [3.217, 6.475, 8.871], [0.08, 4.727, 10.729], [4.551, 2.627, 10.133], [2.479, 1.289, 10.533], [5.208, 9.796, 13.571], [8.554, 2.399, 9.422], [2.497, 7.604, 7.96], [7.507, 10.337, 15.596], [8.548, 8.969, 6.202], [0.393, 4.509, 6.939], [10.032, 10.0, 12.97], [6.854, 7.806, 7.676], [10.115, 5.268, 9.302], [3.845, 1.254, 9.681], [0.677, 1.692, 12.252], [9.142, 8.653, 8.773], [6.147, 5.694, 6.403], [2.276, 0.732, 5.973], [8.913, 0.657, 7.74], [1.197, 3.59, 10.566], [10.33, 0.14, 5.595], [8.414, 0.935, 14.746], [8.212, 4.478, 7.646], [10.037, 0.617, 11.791], [4.796, 1.503, 5.823], [9.266, 4.08, 11.481], [2.027, 4.667, 6.893], [1.432, 0.522, 14.525], [5.967, 8.233, 10.752], [6.822, 3.39, 10.879], [0.05, 9.358, 9.193], [5.562, 3.844, 9.925], [8.677, 1.554, 11.868], [3.899, 10.753, 13.701], [10.582, 6.232, 16.666], [6.69, 4.342, 7.103], [7.545, 0.778, 5.479], [4.416, 7.71, 6.208], [2.776, 3.269, 6.483], [6.019, 9.863, 10.719], [5.593, 3.934, 8.246], [2.401, 5.958, 5.925], [9.656, 5.201, 7.754], [9.346, 6.672, 7.144], [6.071, 10.1, 14.881], [8.824, 0.057, 6.207], [1.908, 2.461, 11.501], [1.505, 7.309, 11.123], [0.822, 8.202, 9.988], [1.202, 10.078, 6.3], [2.55, 5.073, 8.381], [4.798, 6.534, 8.525], [0.625, 6.004, 11.528], [2.927, 6.802, 10.443], [6.364, 1.635, 6.236], [5.192, 5.25, 10.621], [6.475, 1.238, 7.818], [8.323, 2.849, 10.957], [3.366, 1.736, 6.59], [7.773, 1.135, 8.802], [0.888, 9.844, 7.891], [3.003, 0.859, 14.917], [8.456, 7.984, 7.468], [6.737, 3.186, 5.991], [3.177, 2.478, 15.024], [7.274, 0.076, 9.938], [1.851, 8.677, 5.707], [5.316, 3.842, 19.971], [5.363, 2.842, 23.702], [8.844, 1.943, 18.792], [8.88, 3.657, 20.073], [1.653, 9.027, 20.078], [3.612, 1.693, 24.126], [10.877, 8.92, 15.968], [8.78, 7.535, 18.088], [3.61, 10.759, 22.598], [7.115, 10.758, 22.597], [3.607, 2.699, 20.234], [5.363, 4.094, 22.12], [3.693, 7.345, 16.633], [7.115, 9.385, 24.067], [10.613, 9.384, 24.078], [8.874, 9.346, 22.115], [10.212, 3.258, 14.682], [3.611, 6.946, 24.127], [6.899, 10.43, 20.369], [5.363, 1.37, 22.311], [10.61, 5.504, 22.603], [8.862, 6.622, 22.307], [7.114, 1.693, 24.125], [1.84, 10.299, 18.379], [10.599, 6.421, 18.834], [5.362, 8.092, 23.699], [3.727, 6.537, 18.726], [1.855, 9.346, 22.115], [8.865, 4.096, 22.118], [10.811, 10.574, 20.408], [5.826, 7.587, 18.933], [7.021, 2.774, 20.23], [1.862, 1.373, 22.31], [3.609, 5.505, 22.605], [5.361, 6.62, 22.312], [1.929, 3.874, 20.02], [8.919, 4.96, 18.55], [7.114, 4.134, 24.073], [10.73, 2.733, 20.233], [8.865, 1.373, 22.307], [1.913, 2.477, 18.347], [10.65, 7.811, 20.185], [1.862, 4.095, 22.123], [3.608, 9.385, 24.067], [7.112, 6.944, 24.126], [8.865, 2.84, 23.7], [7.112, 5.506, 22.602], [7.132, 6.123, 18.496], [5.364, 9.345, 22.115], [5.334, 5.137, 18.312], [3.544, 7.985, 20.081], [6.901, 1.173, 18.816], [5.28, 2.383, 18.414], [9.927, 7.33, 14.138], [10.676, 5.17, 20.442], [8.864, 8.092, 23.698], [4.012, 4.956, 15.462], [10.608, 4.132, 24.076], [10.751, 1.285, 18.844], [3.601, 1.214, 18.751], [1.859, 8.093, 23.699], [3.681, 5.27, 20.404], [10.609, 6.94, 24.127], [10.613, 10.754, 22.6], [10.612, 1.689, 24.128], [1.86, 6.621, 22.311], [5.256, 9.2, 20.03], [7.075, 5.342, 20.345], [5.109, 10.348, 18.432], [2.248, 8.977, 16.79], [3.612, 4.135, 24.078], [1.862, 2.839, 23.705], [8.235, 8.907, 15.55], [8.066, 4.587, 14.148], [10.486, 1.394, 16.702], [1.687, 8.166, 12.451], [6.05, 10.302, 12.273], [7.038, 6.237, 12.564], [10.222, 1.47, 14.949], [4.26, 5.751, 13.103], [7.724, 6.049, 16.139], [1.936, 6.062, 14.458], [5.511, 6.704, 11.883], [4.849, 8.181, 13.374], [1.985, 5.244, 18.483], [1.819, 7.727, 18.306], [1.562, 4.254, 16.27], [7.412, 10.903, 17.062], [3.305, 10.744, 16.378], [0.603, 8.681, 14.016], [5.863, 3.405, 13.828], [2.973, 3.173, 12.468], [2.522, 8.569, 14.768], [9.096, 7.316, 16.22], [3.568, 10.536, 20.44], [4.158, 3.836, 13.934], [3.494, 6.82, 14.709]]}, "run_times": ["melt and quench of 2 cells with the learned potential PET-MAD, 64 runs (169 atoms): 2,205 to 4,944 s each on 4 vCPUs (AMD EPYC, Intel Xeon).", "r²SCAN relaxation, 128 runs (169 atoms): 111 to 1,099 s each on 16 vCPUs (AMD EPYC, Intel Xeon).", "HSE06 single point, 4 runs (169 atoms): 455 to 618 s each on 16 vCPUs (AMD EPYC)."]}